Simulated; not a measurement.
{"series": "Exchange of hydroxide, oxide or water for C₂H₄O₂, to give W(VI) with n × acetate, at a net charge of 0", "what_changes": "the number of ligands, n", "about": "These values are gathered from the members' own records, and the series may have further members that aren't given here. A pair of members is compared in the methods that have both. The methods disagree on it if two put it in opposite orders, each by more than any stated margin, and it's otherwise too close to tell if one is within that margin. Signs are counted likewise. A percentage is null where the mean size is within the margin. Agreement between methods doesn't show that they're right.", "quantities": [{"quantity": "log₁₀ K of exchange, with 12 outer waters", "methods_and_checks": ["Single points in def2-TZVPD and SMD water, with any CCSD(T) in a local approximation (DLPNO) and near its basis limit, on B3LYP-D4's structures and vibrations of the lowest forms that a learned potential proposed, at 25 °C. Any CCSD(T) has ωB97M-V's outer waters. All methods share their arrangements, which scatter by about 6 kJ/mol a solute, so small differences between members may be chance. We found too few measured constants of this sort to check it. As a rough guide, this is the check of our binding constants. Against 553 binding constants that were measured, or follow from measured constants, ωB97M-V's values with 12 outer waters were 2.5 powers of ten off on average (50% of their mean size), with a mean error of +1.8.", "The local approximation can err more for a metal's oxo ions than for other species. On seven such reactions it was within 0.04 eV of canonical CCSD(T) for four, and off by 1.0, 2.2 and 2.3 powers of ten for the rest, the last being for HMnO₄'s pKa with no outer waters, which it puts at −2.0 against the canonical −4.3 (about 50% off)."], "members": [{"member": "n = 1", "note": "[WO₂(OH)₂(H₂O)₂] + C₂H₄O₂ ⇌ [WO₂(C₂H₃O₂)(OH)(H₂O)₂] + H₂O.", "ωB97M-V": 1.6, "PBE0-D3(BJ)": 1.5, "r²SCAN-D4": 1.2, "CCSD(T)": 1.8}, {"member": "n = 2", "note": "[WO₂(C₂H₃O₂)(OH)(H₂O)₂] + C₂H₄O₂ ⇌ [WO₂(C₂H₄O₂)₂(OH)₂] + H₂O.", "ωB97M-V": -3.5, "PBE0-D3(BJ)": -3.8, "r²SCAN-D4": -4.1, "CCSD(T)": -4.0}], "agreement": {"margin": 0.5, "all methods": {"on_each_member's_sign": {"agree": 2, "disagree": 0}, "on_each_pair's_order": {"agree": 1, "disagree": 0}}, "PBE0-D3(BJ) against ωB97M-V": {"on_each_member's_sign": {"agree": 2, "disagree": 0}, "on_each_pair's_order": {"agree": 1, "disagree": 0}, "mean_difference": -0.2, "mean_absolute_difference_as_percent_of_the_mean_size": 7.8, "mean_absolute_difference_in_changes_between_members_as_percent_of_their_mean_size": 3.9}, "r²SCAN-D4 against ωB97M-V": {"on_each_member's_sign": {"agree": 2, "disagree": 0}, "on_each_pair's_order": {"agree": 1, "disagree": 0}, "mean_difference": -0.5, "mean_absolute_difference_as_percent_of_the_mean_size": 19.6, "mean_absolute_difference_in_changes_between_members_as_percent_of_their_mean_size": 3.9}, "CCSD(T) against ωB97M-V": {"on_each_member's_sign": {"agree": 2, "disagree": 0}, "on_each_pair's_order": {"agree": 1, "disagree": 0}, "mean_difference": -0.15, "mean_absolute_difference_as_percent_of_the_mean_size": 13.7, "mean_absolute_difference_in_changes_between_members_as_percent_of_their_mean_size": 13.7}}}, {"quantity": "log₁₀ K of exchange, with no outer waters", "methods_and_checks": ["Single points in def2-TZVPD and SMD water, with any CCSD(T) in a local approximation (DLPNO) and near its basis limit, on B3LYP-D4's structures and vibrations of the lowest forms that a learned potential proposed, at 25 °C. Each species' form was chosen by ωB97M-V, allowing for outer waters, and so needn't be its lowest without them, or in another method. We found too few measured constants of this sort to check it. As a rough guide, this is the check of our binding constants. Against 553 binding constants that were measured, or follow from measured constants, ωB97M-V's values with no outer waters were 9.3 powers of ten off on average (185% of their mean size), with a mean error of +9.3.", "The local approximation can err more for a metal's oxo ions than for other species. On seven such reactions it was within 0.04 eV of canonical CCSD(T) for four, and off by 1.0, 2.2 and 2.3 powers of ten for the rest, the last being for HMnO₄'s pKa with no outer waters, which it puts at −2.0 against the canonical −4.3 (about 50% off)."], "members": [{"member": "n = 1", "note": "[WO₂(OH)₂(H₂O)₂] + C₂H₄O₂ ⇌ [WO₂(C₂H₃O₂)(OH)(H₂O)₂] + H₂O.", "ωB97M-V": -0.9, "PBE0-D3(BJ)": -0.4, "r²SCAN-D4": -0.5, "LC-ωPBE-D3(BJ)": -0.6, "CCSD(T)": -0.7}, {"member": "n = 2", "note": "[WO₂(C₂H₃O₂)(OH)(H₂O)₂] + C₂H₄O₂ ⇌ [WO₂(C₂H₄O₂)₂(OH)₂] + H₂O.", "ωB97M-V": -1.1, "PBE0-D3(BJ)": -1.0, "r²SCAN-D4": -1.0, "LC-ωPBE-D3(BJ)": -1.0, "CCSD(T)": -1.7}], "agreement": {"margin": 0.5, "all methods": {"on_each_member's_sign": {"agree": 1, "disagree": 0, "too_close_to_tell": 1}, "on_each_pair's_order": {"agree": 0, "disagree": 0, "too_close_to_tell": 1}}, "PBE0-D3(BJ) against ωB97M-V": {"on_each_member's_sign": {"agree": 1, "disagree": 0, "too_close_to_tell": 1}, "on_each_pair's_order": {"agree": 0, "disagree": 0, "too_close_to_tell": 1}, "mean_difference": 0.3, "mean_absolute_difference_as_percent_of_the_mean_size": 30.0, "mean_absolute_difference_in_changes_between_members_as_percent_of_their_mean_size": null}, "r²SCAN-D4 against ωB97M-V": {"on_each_member's_sign": {"agree": 1, "disagree": 0, "too_close_to_tell": 1}, "on_each_pair's_order": {"agree": 0, "disagree": 0, "too_close_to_tell": 1}, "mean_difference": 0.25, "mean_absolute_difference_as_percent_of_the_mean_size": 25.0, "mean_absolute_difference_in_changes_between_members_as_percent_of_their_mean_size": null}, "LC-ωPBE-D3(BJ) against ωB97M-V": {"on_each_member's_sign": {"agree": 2, "disagree": 0}, "on_each_pair's_order": {"agree": 0, "disagree": 0, "too_close_to_tell": 1}, "mean_difference": 0.2, "mean_absolute_difference_as_percent_of_the_mean_size": 20.0, "mean_absolute_difference_in_changes_between_members_as_percent_of_their_mean_size": null}, "CCSD(T) against ωB97M-V": {"on_each_member's_sign": {"agree": 2, "disagree": 0}, "on_each_pair's_order": {"agree": 0, "disagree": 0, "too_close_to_tell": 1}, "mean_difference": -0.2, "mean_absolute_difference_as_percent_of_the_mean_size": 40.0, "mean_absolute_difference_in_changes_between_members_as_percent_of_their_mean_size": null}}}, {"quantity": "the product's shortest bond from the centre to that ligand, in Å", "methods_and_checks": ["B3LYP-D4 in C-PCM water, with no outer waters. Each species' form was chosen by ωB97M-V, allowing for outer waters, and so needn't be its lowest without them, or in another method."], "members": [{"member": "n = 1", "note": "In [WO₂(C₂H₃O₂)(OH)(H₂O)₂].", "B3LYP-D4": 2.023}, {"member": "n = 2", "note": "In [WO₂(C₂H₄O₂)₂(OH)₂].", "B3LYP-D4": 2.31}]}]}